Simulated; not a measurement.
{"step": "CH3CH2I* → CH2CH2I* + H*", "covered_by": "CO*, 10 in the cell, or 9.9 a nm²", "face": "Rh(111)", "about": "Part of a network of reactions for the thermal atomic layer deposition of Rh on itself. The slab was cut from the crystal at rev-vdW-DF2's lattice (a = 3.811 Å), and is 6.6 Å thick, with its lowest 50% of atoms held. In rev-vdW-DF2's tests of this slab with Cl, CO and an adatom, a finer k-mesh than the energies' moved an energy of adsorption by up to 0.01 eV (0.6%), a wider cell (where the site was the same) by 0.04 eV (2.1%), and more held layers by 0.06 eV (3.0%), where the percentages are of those energies' mean size. The clean slab has no moment in rev-vdW-DF2, but r²SCAN+rVV10 has a magnetic state that is 3 meV an atom lower, which isn't used.", "method": "Plane-wave PAW DFT in our DFT code. rev-vdW-DF2 made the structures and vibrations, from starts that learned potentials proposed, and r²SCAN+rVV10, optB88-vdW and RPBE are single points on those structures. optB88-vdW is close kin to rev-vdW-DF2, so their agreement shows little. RPBE has no dispersion, so it binds large fragments too weakly, to the slab and to each other. A star marks what is adsorbed. Energies are electronic, with no zero-point energy unless they say so. PET-MAD ran with D3 dispersion. The slab is Rh64, with its lowest 32 atoms held, in a cell of 1.01 nm² by 25 Å, with a dipole correction. Its k-mesh is 2×2 shifted for structures and 3×3 shifted for energies, which are extrapolated from a Gaussian smearing of 0.2 eV. Each energy had a search for lower electronic states. rev-vdW-DF2's also tested for a magnet, and the other methods have spin only where it found one. In a bond or a structure the slab's atoms are marked (s) and the layer's (l), and z is from the slab's highest atom under the layer alone. Atoms count as bonded within 1.22 times the sum of their covalent radii plus 0.1 Å, and hollows of different stacking aren't told apart. Wavenumbers are with the slab held still, so by the reduced mass the stretch of a bond to one of its atoms is too low, by up to about half where that atom is much the lighter. The layer is held still too, so the stretch of a heavy atom's bond to one of its light atoms can be several times too low. The layer's copies are spectators, and whatever the equation names is added to them. Every structure has that same count, which stay whole on the slab but are arranged anew, and its energy is taken against the layer alone, as its own search arranged it, which needn't be the lowest way. What is added can squeeze the spectators into the rest of a small cell, which can cost more than on a wide face at this coverage. Only a metal atom that is added, bare or in a complex, may bond to spectators, and not if one of its ligands is their like. Any other bond to one counts as another species, and so as another step. Whether such a layer would form, or last at a process's temperature, isn't tested here. Each reactant and product is at its lowest found, in a cell of its own with the whole layer.", "the_layer_alone_in_rev-vdW-DF2": {"copies_by_their_bonds": {"C to 3 Rh": 6, "C to 2 Rh": 2, "C to 1 Rh": 2}}, "search": "The learned potential PET-MAD began 18 scans and 40 guesses with the bonds half made, tried tops in 64 further arrangements of the spectators, and refined the lowest. DFT tried 2 of its lowest paths, and a lower one may exist. Moves between sites, of the spectators too, are taken to be faster than the step.", "known_errors": ["Against 15 barriers of small molecules on Ru, Rh, Ir and NiAl, derived from measurements (three are those of functionals that match molecular beams, one of them RPBE), the mean absolute error was 0.41 eV (46% of the mean size) in rev-vdW-DF2, 0.50 (55%) in r²SCAN+rVV10, 0.35 (39%) in optB88-vdW and 0.16 (18%) in RPBE. On average rev-vdW-DF2 put the 7 from the gas 0.56 eV (77%) too low, the 5 splittings on the surface 0.29 eV (31%) too low and the 3 recombinations 0.28 eV (22%) too high. In rev-vdW-DF2, 29 differences between them of over 0.2 eV (0.87 on average) were 58% off, and 86% had the right sign. So rev-vdW-DF2 missed our pass mark (0.2 eV and 25%, with differences under 50% off and 85% right in sign). RPBE met it. Trends between faces are barely tested. No measured case had a halogen, a precursor or a large ligand, or was on Mo or a silicide.", "That check is of clean faces. Among spectators only two values were checked, water's binding among O on Ru and CO's barrier to burning among O on Rh (with 0.44 of a layer, against the measured 0.5), and the mean absolute error was 0.18 eV (20% of the mean size) in rev-vdW-DF2, 0.33 (37%) in r²SCAN+rVV10, 0.18 (21%) in optB88-vdW and 0.27 (30%) in RPBE. These are too few for a pass.", "A lower arrangement may exist. A fragment that is no step's reactant has seldom had such a start.", "Of 161 random states and tops on covered faces, a search twice as long from another seed found one lower by over 0.1 eV for 29 (18%), by 1.12 eV at most, and only a higher one for 25. It found one for 1 of the 2 that had none.", "In 14 random cases with no spin in the narrower cells, VASP's r²SCAN+rVV10 gave the saddles' heights over their two ends within 0.008 eV of this program's on average (1.0% of their mean size), and 0.04 eV at worst."], "outcome": "The top is a saddle that was converged on DFT's forces, with a negative curvature along its mode. DFT relaxations from its two sides gave the structures before and after it. Those could stop at 0.05 eV/Å, so either may be a shelf and no true minimum.", "top_above_the_reactants_eV": {"covered": {"rev-vdW-DF2": 1.31, "r²SCAN+rVV10": 1.26, "optB88-vdW": 1.46, "RPBE": 1.95, "range": "0.69 eV, 46% of their mean size (0.20 eV without RPBE)"}, "clean": {"rev-vdW-DF2": 0.19, "r²SCAN+rVV10": 0.21, "optB88-vdW": 0.2, "RPBE": 0.26}}, "top_above_the_free_molecule_eV": {"covered": {"rev-vdW-DF2": 0.43, "r²SCAN+rVV10": 0.08, "optB88-vdW": 0.53, "RPBE": 2.74, "range": "2.66 eV, 281% of their mean size (0.45 eV without RPBE)", "signs": "agree"}, "clean": {"rev-vdW-DF2": -1.15, "r²SCAN+rVV10": -1.36, "optB88-vdW": -1.12, "RPBE": -0.06}}, "top_above_the_products_eV": {"covered": {"rev-vdW-DF2": 0.44, "r²SCAN+rVV10": 0.53, "optB88-vdW": 0.51, "RPBE": 0.44, "range": "0.09 eV, 19% of their mean size (0.09 eV without RPBE)"}}, "reaction_energy_eV": {"covered": {"rev-vdW-DF2": 0.87, "r²SCAN+rVV10": 0.73, "optB88-vdW": 0.95, "RPBE": 1.51, "range": "0.78 eV, 77% of their mean size (0.22 eV without RPBE)", "signs": "agree"}}, "rise_of_the_top_from_the_clean_face_eV": {"rev-vdW-DF2": 1.58, "r²SCAN+rVV10": 1.44, "optB88-vdW": 1.65, "RPBE": 2.8, "range": "1.36 eV, 73% of their mean size (0.21 eV without RPBE)", "signs": "agree"}, "rates": {"about": "By transition-state theory, at kT/h over the highest in free energy of the top and the two sides, with no tunnelling, diffusion or count of equivalent paths. Where two fragments meet, a constant is per site, and is to be multiplied by both coverages. The adsorbate's atoms vibrate harmonically on a rigid slab, with imaginary modes and those under 50 cm⁻¹ raised to that, which understates the entropy of what is loosely bound. They leave out the layer's own vibrations and the entropy of its arrangements.", "°C": [200, 300, 400], "forward": {"rev-vdW-DF2_zero_point_change_to_the_top_eV": -0.13, "rev-vdW-DF2_prefactor_over_the_top_at_300_°C_per_s": "5.7e+11", "log10_rate_constant_per_s": {"rev-vdW-DF2": [-0.8, 1.4, 2.9], "r²SCAN+rVV10": [-0.3, 1.9, 3.3], "optB88-vdW": [-2.4, 0.1, 1.8], "RPBE": [-7.6, -4.2, -1.8], "range": [7.3, 6.1, 5.1], "range_without_RPBE": [2.1, 1.8, 1.5]}}, "backward": {"rev-vdW-DF2_zero_point_change_to_the_top_eV": -0.02, "rev-vdW-DF2_prefactor_over_the_top_at_300_°C_per_s": "1.2e+13", "log10_rate_constant_per_s": {"rev-vdW-DF2": [8.5, 9.3, 9.9], "r²SCAN+rVV10": [7.6, 8.6, 9.3], "optB88-vdW": [7.8, 8.8, 9.4], "RPBE": [8.6, 9.4, 10.0], "range": [1.0, 0.8, 0.7], "range_without_RPBE": [0.9, 0.7, 0.6]}}, "from_the_gas": {"about": "Of an ideal gas that is trapped at every collision, and then either leaves or takes this step, on 15 sites a nm². It assumes a free way to where the path begins, which may be a ready hole in the layer, so the real chance may be orders of magnitude lower.", "collisions_per_site_and_s_at_10_Pa": [6500.0, 5900.0, 5400.0], "log10_chance_per_collision_if_the_way_in_is_free": {"rev-vdW-DF2": [-9.1, -8.3, -7.7], "r²SCAN+rVV10": [-5.3, -5.2, -5.1], "optB88-vdW": [-10.1, -9.1, -8.4], "RPBE": [-33.7, -28.6, -25.0], "range": [28.4, 23.4, 19.9], "range_without_RPBE": [4.8, 3.9, 3.3]}}}, "in_rev-vdW-DF2": {"apart": {"CH3CH2I*": "I to 3 Rh", "CH2CH2I*": "C to 1 Rh; I to 3 Rh", "H*": "H to 3 Rh"}, "along_the_path": {"before": {"eV_against_the_top_on_the_structures_mesh": -1.11, "parting_C1–H2_Å": 1.11, "bonded": "I to 3 Rh"}, "top": {"eV_against_the_top_on_the_structures_mesh": 0.0, "parting_C1–H2_Å": 1.71, "bonded": "C to 1 Rh; H to 2 Rh; I to 3 Rh"}, "after": {"eV_against_the_top_on_the_structures_mesh": -0.07, "parting_C1–H2_Å": 2.18, "bonded": "C to 1 Rh; H to 3 Rh; I to 3 Rh"}}, "at_the_top": {"bonds_to_the_slab_Å": {"C1–Rh(s)": [2.3], "H2–Rh(s)": [1.65, 1.87], "I8–Rh(s)": [2.71, 2.73, 2.88]}, "own_bonds_Å": {"C1–H3": 1.09, "C1–H4": 1.08, "C1–C5": 1.48, "C5–H6": 1.09, "C5–H7": 1.1, "C5–I8": 2.25}, "bader_charge_e": 0.46, "bader_charges_e": {"C1": -0.13, "H2": 0.02, "H3": 0.1, "H4": 0.09, "C5": -0.14, "H6": 0.09, "H7": 0.09, "I8": 0.34}, "work_function_eV": {"the_layer_alone": 7.07, "with_it": 6.04}, "wavenumbers_cm-1": "573i 89 93 104 162 234 252 327 444 547 680 824 975 1049 1087 1107 1214 1392 1412 1628 3001 3064 3090 3187", "to_the_nearest_spectators_Å": ["H4–O(l) 2.08", "H3–O(l) 2.21", "H3–O(l) 2.30"], "structure_Å": "C1 0.00 0.00 2.27; H2 1.19 0.34 1.09; H3 0.68 -0.81 2.55; H4 -1.03 -0.35 2.27; C5 0.17 1.13 3.19; H6 1.13 1.20 3.70; H7 -0.68 1.27 3.88; I8 0.09 3.12 2.15; Rh(s) -0.01 0.13 -0.03; Rh(s) 2.69 0.14 0.00; Rh(s) 1.33 2.49 -0.18; Rh(s) 0.01 4.83 -0.16; Rh(s) -1.34 2.44 -0.07; O(l) -2.72 -1.53 2.48; O(l) 2.77 -1.54 2.52; O(l) 0.01 -3.01 2.51"}}, "notes": ["In RPBE the reactant lies above the free molecule at this structure, so barriers and rates from that state mean little there."], "run_times": ["a search for a fragment's layers with the learned potential PET-MAD (104 atoms): 1,546 s on 16 vCPUs (AMD EPYC).", "anneals by molecular dynamics, and relaxations with a learned potential, and not DFT (84 atoms): 80 s on one shared H100.", "relaxations with a learned potential, and not DFT (84 atoms): 2 s on one shared H100.", "rev-vdW-DF2 relaxation of a slab in our DFT code, 4 runs (84 atoms): 51 to 101 s each on 16 vCPUs (AMD EPYC).", "rev-vdW-DF2 single point on a slab in our DFT code, with a search for lower electronic states, 3 runs (84 to 92 atoms): 80 to 308 s each on 16 vCPUs (AMD EPYC, Intel Xeon).", "a search for a fragment's poses with the learned potential PET-MAD (72 atoms): 374 s on 16 vCPUs (AMD EPYC).", "a search for a step's saddles with the learned potential PET-MAD, 2 runs (72 to 92 atoms): 575 to 2,085 s each on 16 vCPUs (AMD EPYC, Intel Xeon).", "a search for a fragment's poses among spectators with the learned potential PET-MAD (92 atoms): 522 s on 16 vCPUs (Intel Xeon).", "rev-vdW-DF2 search for a saddle and its ends in our DFT code, with the learned potential PET-MAD choosing the steps (92 atoms): 608 s on 16 vCPUs (AMD EPYC).", "r²SCAN+rVV10 single point on a slab in our DFT code, with a search for lower electronic states, 2 runs (84 to 92 atoms): 171 to 993 s each on 16 vCPUs (AMD EPYC, Intel Xeon).", "optB88-vdW single point on a slab in our DFT code, with a search for lower electronic states, 2 runs (84 to 92 atoms): 48 to 54 s each on 16 vCPUs (AMD EPYC).", "RPBE single point on a slab in our DFT code, with a search for lower electronic states, 2 runs (84 to 92 atoms): 43 to 45 s each on 16 vCPUs (AMD EPYC).", "rev-vdW-DF2 force constants of an adsorbate by finite differences in our DFT code, 2 runs (92 atoms): 403 to 452 s each on 16 vCPUs (AMD EPYC)."]}